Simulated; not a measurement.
{"formula": "Fe2Al3", "space_group": "I4/mmm", "property": "magnetic ground state among collinear orders", "method": {"name": "r²SCAN", "program": "dft", "known_error": "On metals of V to Ni other than oxides and halides in our tests, it told rightly whether a magnet has a net moment or is an antiferromagnet in 82 of 96, made strong magnets' net moments 14% too large on average, and gave moments to 13 of 22 that have no magnetic order. Its competing phases and elements may have used one too. Put on one zero, their energies agreed within 0.13 meV per atom in nine of ten, but about one magnetic run in fifty ended in another state."}, "notes": ["The moments are spins alone, and a site's is that within a sphere whose radius is about 0.4 of its atom's shortest bond.", "r²SCAN puts the magnetic metals Cr, Fe and Co too low in energy beside many of their compounds, so one that has been made can seem unstable, most of all where that element is among its competing phases.", "r²SCAN can give a metal moments that are too large, or that the real one lacks, and can choose the wrong order."], "caution": "Some of these results are doubtful; see the notes after them.", "structure": {"cell": {"a": 2.956, "c": 14.215}, "sites": [["Fe", "4e", 0, 0, 0.3987], ["Al", "2a", 0, 0, 0], ["Al", "4e", 0, 0, 0.1894]], "relaxed_in": "r²SCAN", "starting_structure": "a calculated one from the Alexandria database"}, "values": {"magnetic_order": "antiferromagnetic", "kind_of_order_is_decided_in_this_method": true, "net_moment_μB_per_formula_unit": 0.0, "site_moments_μB": {"Fe": [1.23, -1.23]}, "list_of_orders": [{"order": "the ground state's order (spins opposed in all of the Fe–Fe pairs at 2.87 Å and all at 2.92 Å)", "energy_meV_per_magnetic_atom": -26}, {"order": "spins opposed in none of the Fe–Fe pairs at 2.87 Å and all at 2.92 Å", "energy_meV_per_magnetic_atom": -22}, {"order": "no moments", "energy_meV_per_magnetic_atom": 0}, {"order": "spins opposed in all of the Fe–Fe pairs at 2.87 Å and none at 2.92 Å (1.5 μB on Fe)", "energy_meV_per_magnetic_atom": 93}]}, "ground_state": {"method": "r²SCAN", "program": "dft", "energy_above_hull_meV_per_atom": 56}, "notes_on_the_results": {"notes": ["By their coarse meshes of k-points, the list's energies can be several meV off.", "Spins are opposed in all of the Fe–Fe pairs at 2.88 Å and in all at 2.96 Å.", "This is the lowest state found from 15 collinear starts. The list's distances and energies, per Fe, are from rougher runs with fewer k-points, on the structure relaxed from parallel spins. With the two compared states relaxed and with the full k-points, this state lies 38 meV per Fe below the state without moments."]}}